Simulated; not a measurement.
{"formula": "Ca3IrIn3Sn2", "space_group": "P-62m", "property": "orbital make-up of the electronic states", "method": {"name": "r²SCAN, with Löwdin's projections of the states", "program": "our DFT code", "known_error": "In our tests on 61 crystals, our DFT code and VASP agreed within 0.05 eV on a centre and 1 point on a share nine times in ten, but another choice of orbitals often changes a share by 10 to 60% of itself, and typically moves a centre by 0.1 eV, or by 0.3 for an early metal's d and 0.7 for a metal's p."}, "notes": ["Our DFT code projects the states on free atoms' orbitals, made orthogonal by Löwdin's method, and our own script averages over energy, so counts and shares are approximate.", "A shell's centre is the mean energy of the middle 80% of its filled states, over all its element's atoms, and its marks are the means around their 10% and 90% points. Its count includes its share of the bonds, so a formally empty shell has one too.", "Energies are from the Fermi level, and states are counted down to −12 eV, or −17 for In 5s, In 5p, Sn 5s and Sn 5p. A shell may have gaps between its marks, so its centre is a mean and needn't be a level. Weight in a distant band can pull a mark far out, and the centre too.", "Densities of states are of both spins, and are converged to about 5%, except beside narrow peaks and in dips. Those at the Fermi level are averaged over about 0.1 eV, so beside a steep edge they take in its tail.", "The rest of the states lies in shells that aren't named, such as most elements' outer s, or in no orbital, as between the atoms. Most metals' empty p shells aren't projected on, so their neighbours' counts and shares take in part of that weight.", "The empty d shell of Ca is projected on for the shares, and not for the counts.", "The d shell of Ca is wide enough to take in part of the neighbours' states, so its weight at the Fermi level can be too high.", "These states are calculated without spin–orbit coupling, which would split In 5p, Ir 5d and Sn 5p."], "structure": {"cell": {"a": 7.605, "c": 4.499}, "sites": [["Ca", "3f", 0.3979, 0, 0], ["Ir", "1a", 0, 0, 0], ["In", "3g", 0.7676, 0, 0.5], ["Sn", "2d", "1/3", "2/3", 0.5]], "relaxed_in": "r²SCAN", "starting_structure": "a calculated one from the Alexandria database"}, "values": {"filled_shells": {"Ir 5d": {"electrons_per_atom": 8.3, "centre_eV": -1.82, "lower_mark_eV": -3.2, "upper_mark_eV": -0.9}, "In 5s": {"electrons_per_atom": 1.2, "centre_eV": -5.66, "lower_mark_eV": -8.5, "upper_mark_eV": -1.9}, "In 5p": {"electrons_per_atom": 2.3, "centre_eV": -2.88, "lower_mark_eV": -7.2, "upper_mark_eV": -0.4}, "Sn 5s": {"electrons_per_atom": 1.5, "centre_eV": -7.16, "lower_mark_eV": -8.7, "upper_mark_eV": -3.2}, "Sn 5p": {"electrons_per_atom": 3.5, "centre_eV": -1.86, "lower_mark_eV": -5.0, "upper_mark_eV": -0.3}}, "states_at_the_fermi_level_per_eV_per_atom": 0.68, "mean_states_per_eV_per_atom_in_ranges_from_the_fermi_level": {"−1.5 to 0 eV": 0.69, "−0.3 to 0 eV": 0.77, "0 to 0.3 eV": 0.43, "0 to 1.5 eV": 0.25}, "shares_at_the_fermi_level_percent": {"In 5p": 31, "Ca 3d": 24, "Sn 5p": 22, "Ir 5d": 11, "In 5s": 4, "Sn 5s": 1, "the rest": 7}, "states_at_the_fermi_level_per_eV_per_atom_of_its_element": {"Ca 3d": 0.49, "Ir 5d": 0.67, "In 5s": 0.081, "In 5p": 0.63, "Sn 5s": 0.021, "Sn 5p": 0.67}}, "ground_state": {"method": "r²SCAN", "program": "our DFT code", "energy_above_hull_meV_per_atom": 30, "magnetic_order": "none"}, "notes_on_the_results": {"notes": ["Within 1.5 eV of the Fermi level the density of states, per eV and atom and averaged over about 0.1 eV, is highest (1.02) at the lower end of that range. Within 1.5 eV of the Fermi level it is lowest (0.081) at +0.85 eV."]}, "run_times": {"this_property": ["Our DFT code, r²SCAN single point with density of states, 2 runs (9 atoms, 288 k-points, 1,500-point k-mesh for the density of states): 24 to 26 s each on 16 vCPUs (AMD EPYC).", "Of these, the runs added for the analysis of the shells (methods run: r²SCAN) used 6.9 vCPU-minutes.", "Of these, the runs added for the analysis of the Fermi level (methods run: r²SCAN) used 6.4 vCPU-minutes.", "A calculation may also rest on runs that weren't added for it."]}}